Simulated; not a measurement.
{"formula": "Pb6LaO7Br", "space_group": "Cmcm", "property": "orbital make-up of the electronic states", "method": {"name": "r²SCAN+rVV10, with Löwdin's projections of the states", "program": "our DFT code", "known_error": "In our tests on 61 crystals, our DFT code and VASP agreed within 0.05 eV on a centre and 1 point on a share nine times in ten, but another choice of orbitals often changes a share by 10 to 60% of itself, and typically moves a centre by 0.1 eV, or by 0.3 for an early metal's d and 0.7 for a metal's p."}, "notes": ["Our DFT code projects the states on free atoms' orbitals, made orthogonal by Löwdin's method, and our own script averages over energy, so counts and shares are approximate.", "A shell's centre is the mean energy of the middle 80% of its filled states, over all its element's atoms, and its marks are the means around their 10% and 90% points. Its count includes its share of the bonds, so a formally empty shell has one too.", "What a shell has below the lowest energy that is counted, as in the 2s bands of N, O and F, is left out, so its count can be short.", "Energies are from the valence-band top, and states are counted down to −12 eV, or −17 for Pb 6s. A shell may have gaps between its marks, so its centre is a mean and needn't be a level. Weight in a distant band can pull a mark far out, and the centre too.", "The shares of the highest filled and the lowest empty state are means over any states that are degenerate with them. Those within 0.3 eV can differ, since a flatter band nearby can outweigh that state.", "The rest of the states lies in shells that aren't named, such as most elements' outer s, or in no orbital, as between the atoms. Most metals' empty p shells aren't projected on, so their neighbours' counts and shares take in part of that weight.", "The d shell of La is wide enough to take in part of the neighbours' states, so its weight in the filled states can be too high.", "The f shell of La is empty in the free atom, so its count is mixed in from other states, and its weight in the filled states depends much on the projection.", "These states are calculated without spin–orbit coupling, which would split Br 4p and Pb 6p.", "The remaining notes are on the crystal's structure and ground state.", "The gap in r²SCAN+rVV10 is typically 20 to 30% too narrow, by our tests.", "With spin–orbit coupling a gap in r²SCAN+rVV10 is usually too narrow, so it needn't be nearer the real one than the gap without."], "caution": "The crystal's structure or ground state is in some doubt; see the notes after the results.", "structure": {"cell": {"a": 9.592, "b": 15.97, "c": 8.158}, "sites": [["Pb", "8f", 0, 0.2346, 0.011], ["Pb", "8g", 0.2086, 0.6044, 0.25], ["Pb", "8g", 0.2401, 0.8658, 0.25], ["La", "4a", 0, 0, 0], ["O", "4c", 0, 0.8089, 0.25], ["O", "8g", 0.1548, 0.9913, 0.25], ["O", "16h", 0.1523, 0.1331, 0.0297], ["Br", "4b", 0, 0.5, 0]], "relaxed_in": "r²SCAN+rVV10", "starting_structure": "a measured one from the Crystallography Open Database"}, "values": {"filled_shells": {"Pb 6s": {"electrons_per_atom": 1.7, "centre_eV": -6.0, "lower_mark_eV": -8.0, "upper_mark_eV": -0.8}, "Pb 6p": {"electrons_per_atom": 1.2, "centre_eV": -2.69, "lower_mark_eV": -4.9, "upper_mark_eV": -0.9}, "La 5d": {"electrons_per_atom": 1.0, "centre_eV": -2.92, "lower_mark_eV": -5.2, "upper_mark_eV": -1.3}, "La 4f": {"electrons_per_atom": 0.2, "centre_eV": -1.78, "lower_mark_eV": -4.1, "upper_mark_eV": -0.6}, "O 2p": {"electrons_per_atom": 4.9, "centre_eV": -2.3, "lower_mark_eV": -5.2, "upper_mark_eV": -0.8}, "Br 4p": {"electrons_per_atom": 5.5, "centre_eV": -1.85, "lower_mark_eV": -3.3, "upper_mark_eV": -0.8}}, "shares_within_0.3_eV_of_the_valence_band_top_percent": {"O 2p": 52, "Pb 6s": 20, "Br 4p": 17, "Pb 6p": 9, "La 5d": 1, "La 4f": 1, "the rest": 2}, "shares_within_0.3_eV_of_the_conduction_band_bottom_percent": {"Pb 6p": 69, "O 2p": 12, "Pb 6s": 3, "La 5d": 2, "Br 4p": 1, "the rest": 12}, "shares_of_the_highest_filled_state_percent": {"O 2p": 50, "Pb 6s": 20, "Br 4p": 18, "Pb 6p": 9, "La 5d": 1, "the rest": 2}, "shares_of_the_lowest_empty_state_percent": {"Pb 6p": 76, "O 2p": 7, "La 5d": 2, "the rest": 15}}, "ground_state": {"method": "r²SCAN+rVV10", "program": "our DFT code", "energy_above_hull_meV_per_atom": 0, "magnetic_order": "none"}, "notes_on_the_results": {"notes": ["The remaining notes are on the crystal's structure and ground state.", "The ground state's band edges weren't searched for again with spin–orbit coupling, so its gap with that may be too wide."]}, "run_times": {"this_property": ["Our DFT code, r²SCAN+rVV10 single point with density of states (30 atoms, 3×3×3 k-mesh, 7×7×7 k-mesh for the density of states): 79 s on 16 vCPUs (AMD EPYC)."]}}